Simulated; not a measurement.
{"formula": "Sr2InNbO6", "space_group": "P2_1/c", "property": "electronic permittivity and Born charges", "method": {"name": "HSE06 perturbation theory, with the ions held, on the structure from r²SCAN", "program": "dft", "known_error": "In our tests of HSE06 on 19 crystals without moments, the electronic permittivity was typically 2% from the measured one, and at worst 35% too low."}, "notes": ["Those differ slightly, which adds to the error of any difference between the runs, and can by itself fail a check.", "The indices and the reflectance, at normal incidence, hold well below the gap and above the vibrations, and the polarisability is by Clausius and Mossotti's relation. A single permittivity is a mean over directions, and the single index and the reflectance follow from the mean electronic permittivity. The principal indices are listed lowest first, and the birefringence is their spread.", "Tensors have x along a and y in the plane of a and b, and a Born tensor is that of the atom at its site's listed position, with a row for each direction of the field. An element's sites are numbered in the structure's order.", "The structure's stability wasn't tested in HSE06.", "The remaining notes are on the crystal's structure and ground state.", "In a wide-gap oxide of Ti, V, Nb, Ta, Mo or W, the gap in r²SCAN is typically 0 to 15% below the measured edge of absorption, by our tests."], "caution": "Some of these results are doubtful; see the notes after them.", "values": {"electronic_permittivity": 4.11, "refractive_index": 2.03, "principal_refractive_indices": [2.023, 2.025, 2.031], "birefringence": 0.008, "reflectance_below_the_gap": 0.115, "electronic_polarisability_Å3_per_formula_unit": 16.3, "electronic_permittivity_tensor": [[4.12, 0, 0.01], [0, 4.1, 0], [0.01, 0, 4.1]], "born_charges_e": [{"site": "Sr", "mean": 2.51, "tensor": [[2.56, 0.12, 0.07], [0.14, 2.49, 0.03], [-0.05, 0.08, 2.48]]}, {"site": "In", "mean": 4.07, "tensor": [[4.06, 0.24, -0.37], [-0.21, 4.08, 0.02], [0.31, 0.08, 4.07]]}, {"site": "Nb", "mean": 6.68, "tensor": [[6.7, 0.24, 0.33], [-0.11, 6.65, -0.09], [-0.2, -0.09, 6.69]]}, {"site": "O1", "mean": -2.62, "tensor": [[-3.23, 1.12, -0.19], [1.16, -2.79, 0.16], [-0.2, 0.1, -1.85]]}, {"site": "O2", "mean": -2.63, "tensor": [[-2.75, -1.15, -0.2], [-1.15, -3.29, -0.28], [-0.2, -0.24, -1.86]]}, {"site": "O3", "mean": -2.63, "tensor": [[-1.95, 0.01, 0.34], [0.08, -1.78, 0.1], [0.38, 0.12, -4.15]]}]}, "structure": {"cell": {"a": 5.734, "b": 5.769, "c": 9.947, "beta": 125.29}, "sites": [["Sr", "4e", 0.2435, 0.0303, 0.7496], ["In", "2a", 0, 0, 0], ["Nb", "2d", 0.5, 0, 0.5], ["O", "4e", 0.1909, 0.206, 0.4646], ["O", "4e", 0.2579, 0.7257, 0.4623], ["O", "4e", 0.33, 0.0162, 0.2605]], "relaxed_in": "r²SCAN", "starting_structure": "a measured one from the Crystallography Open Database"}, "ground_state": {"method": "r²SCAN", "program": "dft", "energy_above_hull_meV_per_atom": 0, "magnetic_order": "none"}, "notes_on_the_results": {"notes": ["The field's k-mesh was a little too coarse. So HSE06's response is corrected by two thirds of the change that r²SCAN shows from that mesh to a converged one, since HSE06's electronic permittivity changed by about that share in our tests. Uncorrected, the mean electronic permittivity is 4.03.", "The remaining notes are on the crystal's structure and ground state.", "Learned potentials relaxed some other structures of this formula and put them higher, and DFT didn't calculate them, so one may still be lower."]}, "run_times": {"this_property": ["HSE06 single point (20 atoms, 8 k-points): 14 s on 16 vCPUs (AMD EPYC).", "HSE06 DFPT permittivity and Born charges with their ground state (20 atoms, 8 k-points): 4.8 min on 16 vCPUs (AMD EPYC).", "r²SCAN DFPT permittivity and Born charges with their ground state (20 atoms, 8 k-points): 1.9 min on 4 vCPUs (AMD EPYC).", "r²SCAN DFPT permittivity and Born charges with their ground state (20 atoms, 36 k-points, further k-points of its own for the field's response): 18 s on 16 vCPUs (AMD EPYC).", "Together these used 93 vCPU-minutes."]}}